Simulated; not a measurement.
{"formula": "SrMgZn2O4", "space_group": "I-42m", "property": "relaxed structure and formation energy", "method": {"name": "r²SCAN", "program": "dft", "known_error": "On oxides and halides in our tests, it missed measured formation enthalpies by 0.07 eV per atom and volumes by 1% on average. Its competing phases and elements may have used any of our builds. Put on one zero, their energies agreed within 0.13 meV per atom in nine of ten, but about one magnetic run in fifty ended in another state."}, "notes": ["A learned potential took the relaxation's first steps, and DFT finished it. No distortion of lower symmetry was looked for, except any that an order of spins or orbitals brings, so the crystal may be unstable against one.", "The hull is built from a list of measured and predicted phases of these elements, in the same method. Most of those were relaxed by a learned potential and then loosely by DFT, which in a few left the potential's cell as it was.", "The formation energy is relative to fcc Sr (ferromagnetic in r²SCAN, unlike the real metal; the moments lower that metal by about 8 meV per Sr atom), hcp Mg, hcp Zn and O₂ molecules.", "Our list of phases has no other structure of this formula, so none was compared.", "The gap of an oxide of Zn, Cd, In or tetravalent Sn in r²SCAN is often half the real one."], "values": {"formation_energy_eV_per_atom": -2.196, "energy_above_hull_meV_per_atom": 118, "cohesive_energy_eV_per_atom": 4.42, "band_gap_eV": 2.0, "gap_is_direct": false, "least_direct_gap_eV": 2.31, "density_g_per_cm3": 5.02, "volume_Å3_per_atom": 12.69, "magnetic_order": "none", "dimensions_of_bonding": 3, "is_polar": false, "nearest_neighbours_Å": {"Mg–O": 1.96, "Zn–O": 2.01, "Sr–O": 2.44}, "neighbours": {"Sr": "8 O (4 at 2.44 and 4 at 2.93 Å) [distorted SrO₈ triangular dodecahedron]", "Mg": "4 O at 1.96 Å [MgO₄ tetrahedron]", "Zn": "4 O at 2.01 Å [ZnO₄, with angles of 96 and 141°]", "O": "1 Mg at 1.96 Å, 2 Zn at 2.01 Å and 2 Sr at 2.44 and 2.93 Å"}, "shortest_distances_of_other_pairs_Å": {"Sr–Zn": 3.21, "Mg–Zn": 3.21, "Sr–Mg": 3.6, "Zn–Zn": 3.6}, "lowest_mixture_of_other_formulas": [{"formula": "SrZnO2", "space_group": "Pnma", "share_of_atoms": 0.5, "formation_energy_eV_per_atom": -2.323, "structure_is_from": "the Materials Project"}, {"formula": "MgO", "space_group": "Fm-3m", "share_of_atoms": 0.25, "formation_energy_eV_per_atom": -2.973, "structure_is_from": "the Materials Project"}, {"formula": "ZnO", "space_group": "P6_3mc", "share_of_atoms": 0.25, "formation_energy_eV_per_atom": -1.636, "structure_is_from": "the Materials Project"}], "energy_above_that_mixture_meV_per_atom": 118}, "structure": {"cell": {"a": 5.308, "c": 7.206}, "sites": [["Sr", "2a", 0, 0, 0], ["Mg", "2b", 0, 0, 0.5], ["Zn", "4d", 0, 0.5, 0.25], ["O", "8i", 0.212, 0.212, 0.3421]], "relaxed_in": "r²SCAN", "before_relaxation": {"source": "a calculated one from the Alexandria database", "space_group": "I-42m", "cell": {"a": 5.322, "c": 7.599}, "sites": [["Sr", "2a", 0, 0, 0], ["Mg", "2b", 0, 0, 0.5], ["Zn", "4d", 0, 0.5, 0.25], ["O", "8i", 0.2139, 0.2139, 0.3484]]}}, "notes_on_the_results": {"notes": ["Through its 8 O, Sr shares edges with 2 Mg and 8 Zn, and corners with 8 Sr and 4 Mg. Through its 4 O, Mg shares edges with 2 Sr, and corners with 4 Sr and 8 Zn. Through its 4 O, Zn shares edges with 4 Sr, and corners with 4 Mg and 4 Zn (Zn–O–Zn 138°).", "No moments survive from a start with parallel spins.", "The band gap is indirect, from the zone-boundary point k = (0.5, 0, 0.5) to Γ. The least direct gap lies at Γ. Here k is in the reciprocal axes of the conventional cell."]}, "run_times": {"relaxation_and_ground_state": ["The learned potential PET-MAD, first guess at the structure, which DFT may not use (8 atoms): 12 s on 4 vCPUs (AMD EPYC).", "r²SCAN single point, 2 runs (8 atoms): 8 s (7×7×7 k-mesh) and 10 s (5×5×5 k-mesh, spin-polarised) on 4 vCPUs (AMD EPYC).", "r²SCAN relaxation (8 atoms, 5×5×5 k-mesh, 5 steps): 7 s on 4 vCPUs (AMD EPYC).", "r²SCAN single point with band energies, 2 runs (8 atoms, 5×5×5 k-mesh): 6 s (bands at 8 k-points) and 8 s (bands at 60 k-points) on 4 vCPUs (AMD EPYC).", "Together these used 3.4 vCPU-minutes."]}}